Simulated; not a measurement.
{"material": "amorphous Ga₀.₆Nb₀.₄O₁.₉ on Si", "family": "amorphous insulators on silicon, germanium and other cubic channels", "design": {"channel": "Si", "host": "Ga", "guest": "Nb", "share": 0.4, "nitrogen": 0}, "what": "one periodic stack of amorphous Ga₀.₆Nb₀.₄O₁.₉ and Si(001), with two interfaces", "formula": "Ga25Nb17O96Si88", "method": "A stack is periodic, with two abrupt interfaces on Si(001), and has no native oxide, interlayer, hydrogen or fixed charge. The insulator has just enough extra anions to take the electrons of the faces' cut bonds. The insulator was melted and quenched between the faces by the learned potential PET-MAD, with every mass set to 25 u, under restraints that keep the channel whole, its back bonds free of anions, the anions apart and the film unpolarised. Then r²SCAN relaxed it for up to about eight steps at one k-point, with the channel's inner planes held, and lined up the two sides by the potentials at their atoms. The insulator's edges are medians over 6 cells of the glass alone, which PET-MAD quenched and r²SCAN relaxed. They are from PBE0 with 1/ε∞ of exact exchange, in one snapshot of PET-MAD's zero-point and 300 K vibrations. The channel's edges are HSE06's at r²SCAN's lattice, with the valence edge raised as spin–orbit coupling raises r²SCAN's. The code is our DFT code, but for the channel's lattice and spin–orbit shift and the glass's ε∞, which are VASP's.", "check_against_measurements": {"summary": "This method failed its check, against internal photoemission from one group on 12 channels and photoemission from seven groups on silicon. Between channels, a change in the insulator's conduction edge over the channel's valence edge was 0.68 eV off (root mean square), where 0.5 was allowed and predicting no change gives 0.70. A change of insulator was 0.69 eV off for electrons, against 0.64, and 0.87 for holes, against 0.92. Without silica, both were about twice as far off as predicting no change. Against internal photoemission, the conduction edges of insulators other than silica lay 0.5 eV too low on silicon, on average, and 0.5 eV too high on germanium. Barriers for holes were 0.7 eV too high on average, and Al₂O₃'s and HfO₂'s on silicon 0.9 to 2.3 eV too high. Nine of the alloy channels weren't compared, SiGe among them. The channel's gap, which the barrier for electrons subtracts, is unchecked, as are the density, the permittivity and the bonds.", "properties": {}}, "caveats": ["The potential feels no long-range field, and it sets where the ions near the interface end up, and so the interface's dipole. Melting eight pairs again in r²SCAN moved their mean barriers by up to 0.7 eV, and the standard errors leave that out.", "A stack has a gap if r²SCAN gives it over 0.3 eV at its one k-point. The others are averaged in, and the mean is unsound if they are the majority.", "By our own rule, a cell is partly crystallised if its cations' strongest Bragg peak is over half a perfect crystal's. Glassy ones have 0.15 to 0.4 of it, and some lie between.", "The hybrid's gaps of these glasses can miss those of real films by about 2 eV either way. Silica's is 9.9 eV against a measured 8.9 (Afanas'ev and Stesmans, 2000)."], "this_stack": {"electron_barrier_ev": null, "hole_barrier_ev": null, "r2scan_gap_at_one_k_point_ev": 0.232}, "mean_of_all_stacks": {"electron_barrier_ev": null, "hole_barrier_ev": null, "percent_with_a_gap": 30.0}, "partly_crystallised": false, "strongest_bragg_peak_of_the_cations": 0.244, "mean_atom_of_the_channel_faces": {"bonds_to_insulator_anions": 2.0, "bonds_to_insulator_cations": 0.062, "bonds_along_the_face": 0.0, "share_with_under_four_bonds": 0.0}, "largest_force_left_ev_angstrom": 0.045, "quench_ps": 15.0, "structure_from_learned_potential": {"lattice_angstrom": [[10.88, 0.0, 0.0], [0.0, 10.88, 0.0], [0.0, 0.0, 33.732]], "sites_fractional": [["Si", 0.0287, 0.0129, 0.4098], ["Si", 0.2375, 0.2215, 0.4078], ["Si", 0.0219, 0.5309, 0.4053], ["Si", 0.2388, 0.7275, 0.402], ["Si", 0.519, 0.016, 0.4057], ["Si", 0.7231, 0.2265, 0.4052], ["Si", 0.536, 0.5097, 0.4023], ["Si", 0.7376, 0.7249, 0.4015], ["Si", 0.1267, 0.3729, 0.3689], ["Si", 0.3776, 0.1224, 0.3641], ["Si", 0.1288, 0.8755, 0.3643], ["Si", 0.3804, 0.6148, 0.3645], ["Si", 0.6313, 0.368, 0.3604], ["Si", 0.8794, 0.1204, 0.369], ["Si", 0.6278, 0.8745, 0.365], ["Si", 0.8807, 0.6239, 0.3605], ["Si", 0.999, 0.2504, 0.3261], ["Si", 0.2517, 0.9997, 0.3231], ["Si", 0.0024, 0.7546, 0.3223], ["Si", 0.2493, 0.4944, 0.3245], ["Si", 0.4974, 0.249, 0.3223], ["Si", 0.7536, 0.0008, 0.3248], ["Si", 0.4999, 0.7499, 0.3241], ["Si", 0.7538, 0.4986, 0.3215], ["Si", 0.125, 0.125, 0.2822], ["Si", 0.375, 0.375, 0.2822], ["Si", 0.125, 0.625, 0.2822], ["Si", 0.375, 0.875, 0.2822], ["Si", 0.625, 0.125, 0.2822], ["Si", 0.875, 0.375, 0.2822], ["Si", 0.625, 0.625, 0.2822], ["Si", 0.875, 0.875, 0.2822], ["Si", 0.0, 0.0, 0.2419], ["Si", 0.25, 0.25, 0.2419], ["Si", 0.0, 0.5, 0.2419], ["Si", 0.25, 0.75, 0.2419], ["Si", 0.5, 0.0, 0.2419], ["Si", 0.75, 0.25, 0.2419], ["Si", 0.5, 0.5, 0.2419], ["Si", 0.75, 0.75, 0.2419], ["Si", 0.125, 0.375, 0.2016], ["Si", 0.375, 0.125, 0.2016], ["Si", 0.125, 0.875, 0.2016], ["Si", 0.375, 0.625, 0.2016], ["Si", 0.625, 0.375, 0.2016], ["Si", 0.875, 0.125, 0.2016], ["Si", 0.625, 0.875, 0.2016], ["Si", 0.875, 0.625, 0.2016], ["Si", 0.0, 0.25, 0.1613], ["Si", 0.25, 0.0, 0.1613], ["Si", 0.0, 0.75, 0.1613], ["Si", 0.25, 0.5, 0.1613], ["Si", 0.5, 0.25, 0.1613], ["Si", 0.75, 0.0, 0.1613], ["Si", 0.5, 0.75, 0.1613], ["Si", 0.75, 0.5, 0.1613], ["Si", 0.125, 0.125, 0.1209], ["Si", 0.375, 0.375, 0.1209], ["Si", 0.125, 0.625, 0.1209], ["Si", 0.375, 0.875, 0.1209], ["Si", 0.625, 0.125, 0.1209], ["Si", 0.875, 0.375, 0.1209], ["Si", 0.625, 0.625, 0.1209], ["Si", 0.875, 0.875, 0.1209], ["Si", 0.0029, 0.0004, 0.0802], ["Si", 0.2464, 0.2511, 0.0811], ["Si", 0.0013, 0.5031, 0.0826], ["Si", 0.2489, 0.7489, 0.0804], ["Si", 0.5028, 0.9989, 0.0804], ["Si", 0.7464, 0.2521, 0.0802], ["Si", 0.5004, 0.5038, 0.0803], ["Si", 0.7452, 0.7512, 0.0811], ["Si", 0.1249, 0.3836, 0.042], ["Si", 0.3749, 0.1262, 0.0424], ["Si", 0.1252, 0.871, 0.0392], ["Si", 0.3755, 0.6283, 0.0396], ["Si", 0.6253, 0.3824, 0.0392], ["Si", 0.8778, 0.1298, 0.0413], ["Si", 0.6203, 0.8689, 0.0382], ["Si", 0.8782, 0.6293, 0.0442], ["Si", 0.9796, 0.283, 0.0031], ["Si", 0.2734, 0.9796, 0.0031], ["Si", 0.976, 0.7661, 0.0001], ["Si", 0.2627, 0.4913, 0.0004], ["Si", 0.4687, 0.2797, 0.004], ["Si", 0.7697, 0.9824, 0.0049], ["Si", 0.4727, 0.767, 0.995], ["Si", 0.7772, 0.4924, 0.0027], ["O", 0.547, 0.1936, 0.8798], ["Ga", 0.7164, 0.8612, 0.8618], ["O", 0.4251, 0.6232, 0.6659], ["O", 0.9675, 0.9806, 0.539], ["O", 0.5201, 0.2614, 0.5861], ["O", 0.2886, 0.0379, 0.627], ["Ga", 0.1016, 0.5088, 0.6698], ["Nb", 0.9386, 0.876, 0.7914], ["O", 0.1185, 0.2963, 0.7743], ["O", 0.5049, 0.7052, 0.9517], ["O", 0.165, 0.4794, 0.8844], ["O", 0.2282, 0.4425, 0.7034], ["O", 0.2344, 0.2925, 0.6166], ["O", 0.6278, 0.6251, 0.4102], ["Ga", 0.8387, 0.9557, 0.9285], ["O", 0.2109, 0.5588, 0.9619], ["Ga", 0.0208, 0.8748, 0.4969], ["O", 0.395, 0.6163, 0.8657], ["O", 0.8731, 0.3817, 0.9903], ["O", 0.1367, 0.7511, 0.8897], ["O", 0.5244, 0.4921, 0.5189], ["Ga", 0.8211, 0.6319, 0.9217], ["Nb", 0.8878, 0.0003, 0.7085], ["O", 0.806, 0.9936, 0.6532], ["O", 0.2097, 0.0501, 0.966], ["O", 0.215, 0.7854, 0.6484], ["O", 0.885, 0.1691, 0.699], ["O", 0.4825, 0.4483, 0.9139], ["O", 0.7926, 0.532, 0.7142], ["O", 0.953, 0.5095, 0.4464], ["O", 0.8188, 0.8069, 0.8211], ["O", 0.0521, 0.2416, 0.9632], ["O", 0.6117, 0.9688, 0.8297], ["O", 0.3181, 0.8688, 0.8364], ["Ga", 0.374, 0.3561, 0.5921], ["O", 0.8027, 0.7999, 0.9078], ["Ga", 0.1695, 0.6681, 0.7718], ["O", 0.279, 0.2421, 0.9124], ["O", 0.3734, 0.5328, 0.5834], ["O", 0.0181, 0.1147, 0.6132], ["Nb", 0.3846, 0.2126, 0.4998], ["O", 0.6524, 0.8027, 0.6492], ["Ga", 0.5469, 0.6939, 0.6306], ["O", 0.8781, 0.8809, 0.9895], ["Nb", 0.1634, 0.8821, 0.857], ["O", 0.7387, 0.3398, 0.5372], ["O", 0.5482, 0.245, 0.4992], ["O", 0.6537, 0.4332, 0.7884], ["Ga", 0.049, 0.8023, 0.653], ["O", 0.987, 0.955, 0.4509], ["O", 0.9595, 0.8481, 0.6099], ["O", 0.3023, 0.7808, 0.4421], ["O", 0.4552, 0.9659, 0.446], ["O", 0.1695, 0.5407, 0.6235], ["Nb", 0.4835, 0.6182, 0.5484], ["O", 0.7067, 0.9642, 0.7209], ["O", 0.5745, 0.2028, 0.7984], ["Ga", 0.8795, 0.6384, 0.4737], ["Ga", 0.652, 0.1267, 0.8424], ["Ga", 0.2939, 0.6449, 0.6239], ["O", 0.7279, 0.0298, 0.9616], ["O", 0.1002, 0.7998, 0.7997], ["Ga", 0.7972, 0.3549, 0.8052], ["O", 0.6645, 0.339, 0.704], ["O", 0.3742, 0.8791, 0.9869], ["Nb", 0.9132, 0.9989, 0.5887], ["Nb", 0.6864, 0.2432, 0.5778], ["O", 0.448, 0.37, 0.6502], ["Ga", 0.0535, 0.4407, 0.7856], ["Ga", 0.2131, 0.2881, 0.7317], ["Nb", 0.3496, 0.8817, 0.4861], ["O", 0.2907, 0.6983, 0.7366], ["O", 0.9365, 0.4374, 0.8266], ["O", 0.7319, 0.3033, 0.6277], ["Ga", 0.5865, 0.2781, 0.6584], ["O", 0.0096, 0.6573, 0.6779], ["Nb", 0.6437, 0.9628, 0.6706], ["O", 0.5876, 0.6709, 0.7285], ["Ga", 0.1052, 0.6098, 0.9227], ["Nb", 0.1332, 0.1402, 0.9248], ["Nb", 0.5283, 0.6242, 0.9009], ["Nb", 0.4479, 0.2824, 0.912], ["Ga", 0.9231, 0.1116, 0.8632], ["O", 0.5308, 0.4376, 0.4447], ["O", 0.2012, 0.0176, 0.8869], ["O", 0.7459, 0.5385, 0.489], ["O", 0.3629, 0.3802, 0.9905], ["Nb", 0.6593, 0.3986, 0.4838], ["O", 0.6213, 0.1214, 0.4175], ["O", 0.9518, 0.53, 0.9089], ["O", 0.134, 0.1181, 0.4192], ["O", 0.0289, 0.5821, 0.7549], ["O", 0.1923, 0.8846, 0.5039], ["O", 0.0271, 0.2393, 0.8808], ["O", 0.6861, 0.5813, 0.8886], ["Ga", 0.9096, 0.6471, 0.7216], ["O", 0.1321, 0.6303, 0.4149], ["O", 0.4736, 0.4596, 0.7389], ["O", 0.4519, 0.8901, 0.685], ["O", 0.7501, 0.3036, 0.4463], ["O", 0.8008, 0.2133, 0.8354], ["O", 0.5091, 0.2229, 0.9608], ["O", 0.9835, 0.0381, 0.9182], ["O", 0.9133, 0.027, 0.7654], ["O", 0.8978, 0.8063, 0.7395], ["O", 0.4096, 0.7728, 0.6057], ["O", 0.803, 0.7565, 0.4426], ["Nb", 0.4475, 0.7641, 0.7271], ["O", 0.7785, 0.0228, 0.8784], ["O", 0.5637, 0.779, 0.8677], ["Ga", 0.6403, 0.509, 0.7379], ["O", 0.9975, 0.7033, 0.9575], ["O", 0.5654, 0.1107, 0.6581], ["Ga", 0.3445, 0.8907, 0.6412], ["O", 0.3228, 0.3045, 0.5407], ["O", 0.1698, 0.1811, 0.6919], ["O", 0.7382, 0.5765, 0.9659], ["O", 0.3695, 0.0463, 0.5128], ["O", 0.3658, 0.249, 0.7518], ["O", 0.47, 0.8409, 0.7737], ["Ga", 0.3918, 0.4686, 0.6905], ["Ga", 0.2888, 0.4996, 0.8481], ["Ga", 0.4809, 0.8642, 0.8275], ["O", 0.1969, 0.5369, 0.8042], ["O", 0.9791, 0.3976, 0.6766], ["O", 0.968, 0.7246, 0.5082], ["O", 0.0303, 0.9383, 0.6864], ["O", 0.6106, 0.6302, 0.5848], ["O", 0.0093, 0.9793, 0.8374], ["Ga", 0.0119, 0.4081, 0.8752], ["O", 0.7557, 0.0812, 0.5777], ["O", 0.3936, 0.3722, 0.8318], ["Nb", 0.8445, 0.3392, 0.7038], ["Nb", 0.172, 0.1557, 0.6383], ["Nb", 0.4755, 0.329, 0.7848], ["O", 0.3045, 0.2525, 0.4505], ["O", 0.8799, 0.3443, 0.7567], ["O", 0.4349, 0.7611, 0.5171]]}, "structure_after_r2scan": {"lattice_angstrom": [[10.88, 0.0, 0.0], [0.0, 10.88, 0.0], [0.0, 0.0, 33.732]], "sites_fractional": [["Si", 0.0294, 0.0158, 0.4066], ["Si", 0.2391, 0.2206, 0.404], ["Si", 0.0251, 0.5321, 0.4033], ["Si", 0.2395, 0.7297, 0.3991], ["Si", 0.5205, 0.0191, 0.4032], ["Si", 0.7234, 0.2286, 0.4014], ["Si", 0.5361, 0.5098, 0.4004], ["Si", 0.7386, 0.7242, 0.3997], ["Si", 0.1284, 0.3738, 0.3679], ["Si", 0.3783, 0.1215, 0.362], ["Si", 0.1286, 0.8767, 0.3629], ["Si", 0.3813, 0.6153, 0.3635], ["Si", 0.6304, 0.3698, 0.3585], ["Si", 0.8803, 0.122, 0.3674], ["Si", 0.6289, 0.8747, 0.3646], ["Si", 0.8817, 0.6234, 0.3597], ["Si", 0.0003, 0.2515, 0.3251], ["Si", 0.2515, 0.9994, 0.3218], ["Si", 0.0023, 0.7542, 0.3216], ["Si", 0.2499, 0.4955, 0.3237], ["Si", 0.4976, 0.2491, 0.3211], ["Si", 0.7534, 0.001, 0.324], ["Si", 0.501, 0.7505, 0.3236], ["Si", 0.7547, 0.4997, 0.3207], ["Si", 0.125, 0.125, 0.2822], ["Si", 0.375, 0.375, 0.2822], ["Si", 0.125, 0.625, 0.2822], ["Si", 0.375, 0.875, 0.2822], ["Si", 0.625, 0.125, 0.2822], ["Si", 0.875, 0.375, 0.2822], ["Si", 0.625, 0.625, 0.2822], ["Si", 0.875, 0.875, 0.2822], ["Si", 0.0, 0.0, 0.2419], ["Si", 0.25, 0.25, 0.2419], ["Si", 0.0, 0.5, 0.2419], ["Si", 0.25, 0.75, 0.2419], ["Si", 0.5, 0.0, 0.2419], ["Si", 0.75, 0.25, 0.2419], ["Si", 0.5, 0.5, 0.2419], ["Si", 0.75, 0.75, 0.2419], ["Si", 0.125, 0.375, 0.2016], ["Si", 0.375, 0.125, 0.2016], ["Si", 0.125, 0.875, 0.2016], ["Si", 0.375, 0.625, 0.2016], ["Si", 0.625, 0.375, 0.2016], ["Si", 0.875, 0.125, 0.2016], ["Si", 0.625, 0.875, 0.2016], ["Si", 0.875, 0.625, 0.2016], ["Si", 0.0, 0.25, 0.1613], ["Si", 0.25, 0.0, 0.1613], ["Si", 0.0, 0.75, 0.1613], ["Si", 0.25, 0.5, 0.1613], ["Si", 0.5, 0.25, 0.1613], ["Si", 0.75, 0.0, 0.1613], ["Si", 0.5, 0.75, 0.1613], ["Si", 0.75, 0.5, 0.1613], ["Si", 0.125, 0.125, 0.1209], ["Si", 0.375, 0.375, 0.1209], ["Si", 0.125, 0.625, 0.1209], ["Si", 0.375, 0.875, 0.1209], ["Si", 0.625, 0.125, 0.1209], ["Si", 0.875, 0.375, 0.1209], ["Si", 0.625, 0.625, 0.1209], ["Si", 0.875, 0.875, 0.1209], ["Si", 0.0009, 0.0014, 0.0801], ["Si", 0.2445, 0.2522, 0.0809], ["Si", 0.0002, 0.5042, 0.0819], ["Si", 0.2477, 0.7489, 0.0796], ["Si", 0.4999, 0.9998, 0.08], ["Si", 0.7446, 0.2534, 0.0803], ["Si", 0.4979, 0.5055, 0.0799], ["Si", 0.7434, 0.7518, 0.0809], ["Si", 0.1219, 0.3819, 0.0407], ["Si", 0.3689, 0.1251, 0.0415], ["Si", 0.12, 0.8704, 0.0385], ["Si", 0.3711, 0.6258, 0.0374], ["Si", 0.6218, 0.3828, 0.0389], ["Si", 0.8735, 0.1293, 0.0411], ["Si", 0.6156, 0.868, 0.0376], ["Si", 0.8736, 0.6288, 0.0432], ["Si", 0.9723, 0.2828, 0.0028], ["Si", 0.2662, 0.9791, 0.002], ["Si", 0.9689, 0.7667, 0.9993], ["Si", 0.2576, 0.4877, 0.9978], ["Si", 0.4651, 0.2789, 0.0046], ["Si", 0.7635, 0.9834, 0.0048], ["Si", 0.4661, 0.7693, 0.994], ["Si", 0.7721, 0.492, 0.0018], ["O", 0.5219, 0.22, 0.8794], ["Ga", 0.6886, 0.873, 0.8624], ["O", 0.4106, 0.6231, 0.6621], ["O", 0.9658, 0.983, 0.5352], ["O", 0.4969, 0.2529, 0.5808], ["O", 0.2686, 0.0386, 0.6207], ["Ga", 0.0861, 0.515, 0.6668], ["Nb", 0.9083, 0.8848, 0.7888], ["O", 0.0875, 0.3025, 0.7637], ["O", 0.4963, 0.7113, 0.9493], ["O", 0.1476, 0.4804, 0.8817], ["O", 0.2208, 0.4491, 0.6982], ["O", 0.2167, 0.2943, 0.6067], ["O", 0.6288, 0.6242, 0.4091], ["Ga", 0.8257, 0.9536, 0.9287], ["O", 0.2018, 0.5524, 0.9588], ["Ga", 0.0209, 0.879, 0.4929], ["O", 0.3753, 0.6219, 0.8631], ["O", 0.8694, 0.3831, 0.9881], ["O", 0.1146, 0.752, 0.8879], ["O", 0.5333, 0.4959, 0.5185], ["Ga", 0.802, 0.6333, 0.9199], ["Nb", 0.8738, 0.0165, 0.7041], ["O", 0.7896, 0.0022, 0.6477], ["O", 0.1994, 0.0438, 0.9634], ["O", 0.1969, 0.789, 0.6432], ["O", 0.8882, 0.1798, 0.6934], ["O", 0.4596, 0.4585, 0.913], ["O", 0.7646, 0.5394, 0.7138], ["O", 0.958, 0.5101, 0.445], ["O", 0.7779, 0.8307, 0.8171], ["O", 0.0409, 0.2373, 0.9621], ["O", 0.5708, 0.9868, 0.8368], ["O", 0.2853, 0.8577, 0.8314], ["Ga", 0.3602, 0.3594, 0.585], ["O", 0.7832, 0.8019, 0.9057], ["Ga", 0.1425, 0.6757, 0.7714], ["O", 0.2644, 0.242, 0.9124], ["O", 0.3601, 0.5385, 0.5782], ["O", 0.0005, 0.1183, 0.608], ["Nb", 0.3847, 0.2174, 0.4959], ["O", 0.6368, 0.8008, 0.6526], ["Ga", 0.5322, 0.6983, 0.6297], ["O", 0.8715, 0.8819, 0.9873], ["Nb", 0.1353, 0.8834, 0.8553], ["O", 0.7521, 0.3295, 0.5284], ["O", 0.555, 0.2442, 0.5028], ["O", 0.6329, 0.4465, 0.7897], ["Ga", 0.0305, 0.8065, 0.6485], ["O", 0.9828, 0.9598, 0.4477], ["O", 0.9394, 0.8513, 0.6055], ["O", 0.3068, 0.7856, 0.4387], ["O", 0.4581, 0.9728, 0.4447], ["O", 0.1561, 0.5441, 0.6206], ["Nb", 0.4794, 0.622, 0.546], ["O", 0.6938, 0.9864, 0.7166], ["O", 0.559, 0.2099, 0.796], ["Ga", 0.8849, 0.6406, 0.4707], ["Ga", 0.6249, 0.1422, 0.8441], ["Ga", 0.2813, 0.6476, 0.6199], ["O", 0.7186, 0.0314, 0.9618], ["O", 0.0646, 0.7997, 0.7991], ["Ga", 0.7745, 0.3589, 0.8052], ["O", 0.6634, 0.3172, 0.6854], ["O", 0.3678, 0.881, 0.9846], ["Nb", 0.8977, 0.0014, 0.5829], ["Nb", 0.6625, 0.2267, 0.5596], ["O", 0.4337, 0.3708, 0.6425], ["Ga", 0.0367, 0.4439, 0.783], ["Ga", 0.1974, 0.2956, 0.7252], ["Nb", 0.35, 0.8853, 0.4826], ["O", 0.2681, 0.7193, 0.7388], ["O", 0.9208, 0.4361, 0.8236], ["O", 0.7109, 0.2897, 0.6079], ["Ga", 0.5702, 0.2691, 0.6397], ["O", 0.9903, 0.6629, 0.6742], ["Nb", 0.6311, 0.9688, 0.6661], ["O", 0.5544, 0.6905, 0.7364], ["Ga", 0.0897, 0.6097, 0.922], ["Nb", 0.1209, 0.1374, 0.9242], ["Nb", 0.5092, 0.6291, 0.8989], ["Nb", 0.43, 0.2918, 0.9175], ["Ga", 0.902, 0.1142, 0.8643], ["O", 0.5295, 0.4363, 0.4432], ["O", 0.1845, 0.0198, 0.8828], ["O", 0.7491, 0.5425, 0.4853], ["O", 0.3589, 0.3755, 0.9853], ["Nb", 0.6654, 0.4028, 0.4802], ["O", 0.6205, 0.1266, 0.4154], ["O", 0.9346, 0.5354, 0.9053], ["O", 0.1363, 0.1188, 0.4171], ["O", 0.0113, 0.5824, 0.7504], ["O", 0.1921, 0.8886, 0.4995], ["O", 0.0096, 0.2411, 0.8793], ["O", 0.6665, 0.585, 0.8866], ["Ga", 0.8911, 0.65, 0.718], ["O", 0.1326, 0.6345, 0.4133], ["O", 0.4797, 0.452, 0.7307], ["O", 0.4279, 0.897, 0.6833], ["O", 0.7526, 0.3093, 0.442], ["O", 0.7767, 0.2212, 0.8368], ["O", 0.5106, 0.2219, 0.9615], ["O", 0.9687, 0.0362, 0.9155], ["O", 0.8999, 0.0343, 0.7607], ["O", 0.875, 0.8046, 0.7387], ["O", 0.3981, 0.7784, 0.6039], ["O", 0.8053, 0.7579, 0.4406], ["Nb", 0.4206, 0.7911, 0.7298], ["O", 0.757, 0.0286, 0.8791], ["O", 0.5415, 0.7801, 0.8636], ["Ga", 0.6226, 0.5386, 0.7432], ["O", 0.9879, 0.7042, 0.9562], ["O", 0.5422, 0.1009, 0.6473], ["Ga", 0.3271, 0.8953, 0.638], ["O", 0.3138, 0.3184, 0.532], ["O", 0.1595, 0.19, 0.6844], ["O", 0.728, 0.5722, 0.9642], ["O", 0.3622, 0.0558, 0.5099], ["O", 0.3478, 0.2572, 0.7468], ["O", 0.4441, 0.8853, 0.7725], ["Ga", 0.387, 0.4664, 0.6844], ["Ga", 0.2702, 0.5063, 0.8458], ["Ga", 0.4494, 0.8762, 0.8282], ["O", 0.174, 0.5409, 0.8019], ["O", 0.9562, 0.4142, 0.6748], ["O", 0.9716, 0.7285, 0.5055], ["O", 0.0099, 0.9396, 0.6827], ["O", 0.6004, 0.6386, 0.5843], ["O", 0.9827, 0.9835, 0.835], ["Ga", 0.9943, 0.4094, 0.8736], ["O", 0.7382, 0.0672, 0.5662], ["O", 0.3721, 0.3884, 0.8225], ["Nb", 0.8227, 0.3452, 0.7011], ["Nb", 0.1566, 0.1609, 0.631], ["Nb", 0.4605, 0.3339, 0.7797], ["O", 0.3125, 0.2533, 0.4459], ["O", 0.8363, 0.3373, 0.755], ["O", 0.4341, 0.7645, 0.5147]]}, "definitions": "The barrier for holes is the channel's valence edge less the insulator's, and that for electrons is the insulator's conduction edge less the channel's. By our own rule, the glass's valence edge passes over one filled level for every 20 anions, which in oxides usually puts it 0.2 to 0.7 eV under the highest, and with nitrogen can put it further. Its conduction edge passes over up to as many empty levels that are spread over fewer than ten atoms.", "notes_on_the_results": {"why_null": "Most of this design's stacks have no gap, so charge can cross their interfaces and pin the line-up. The mean barriers are left null, as are those of each stack with no gap."}, "run_times": ["r²SCAN and HSE06 on the channel's crystal in our DFT code (8 atoms): 26 s on 16 vCPUs (Intel Xeon).", "melt, quench and vibrations of the glass with PET-MAD, 6 runs (110 atoms): 2,118 to 2,703 s each on 4 vCPUs (AMD EPYC).", "r²SCAN relaxation of the glass in our DFT code, 6 runs (110 atoms): 186 to 774 s each on 16 vCPUs (AMD EPYC, Intel Xeon).", "levels of the glass in our DFT code, once with HSE06 and twice with dielectric-dependent PBE0, 6 runs (110 atoms): 382 to 676 s each on 16 vCPUs (AMD EPYC, Intel Xeon).", "melt and quench of the insulator on the channel with PET-MAD, 10 runs (226 atoms): 1,170 to 1,591 s each on 16 vCPUs (AMD EPYC).", "r²SCAN relaxation of the stack in our DFT code, 10 runs (226 atoms): 183 to 488 s each on 16 vCPUs (AMD EPYC, Intel Xeon)."]}